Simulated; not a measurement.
{"material": "amorphous C₅₉H₃₂Si₉ at 2.151 g/cm³", "family": "covalent amorphous films", "design": {"base": "C", "second": "H", "second_percent": 32, "third": "Si", "third_percent": 9, "fourth": null, "fourth_percent": 0, "packing": 84}, "nominal_atomic_percent": {"C": 59.0, "H": 32.0, "Si": 9.0}, "method": "One cell of this glass, which learned potentials quenched from the melt and DFT then relaxed. One cell's values scatter about the glass's. Springs hindered gas molecules from forming while it was hot, and where there is Si they also hinder any O from bonding to C or H. The density is an input. So fast a quench leaves far more dangling bonds than a real film has, and the composition may really crystallise or unmix. VASP then calculated the cells in r²SCAN+rVV10 at one k-point, without spin. A cell counts as relaxed if no force is over 0.15 eV/Å. A learned potential proposes how the ions follow a strain or a field, and directions in which it slides are pinned. That can leave one cell's modulus a fifth too high. The moduli are Voigt's averages, an upper bound. Neighbours are counted within 0.4 Å of the sum of their covalent radii but not across four-membered rings, and their means are over the atoms other than hydrogen. The mean bond length averages each kind of bond's median, and leaves out bonds to hydrogen. The formation energy is from the elements' crystals and molecules, whose runs had their own cutoff and k-meshes, with no correction. The electrons' responses are plain r²SCAN's. The spectrum is of independent electrons on a finer mesh, with the empty bands raised by HSE06's shift. The index is at 633 nm, from ε∞ in a finite field, with that spectrum's dispersion. A defect's absorption can pull a cell's index below √ε∞.", "check_against_measurements": {"summary": "Against measurements on deposited films, at their measured densities, this method's mean error, and its root-mean-square error in a change, were: Young's modulus 15% high and 31% (9 cases, and 4 with no value); index 31% high and 76% (10 cases, and 7 with no value); dielectric constant κ 4% low and 23% (13 cases, and 1 with no value). Over amorphous materials of all sorts, they were 1% high and 2% for 50 bond lengths, and 1% high and 13% for 53 coordination numbers. The index did no better than predicting no change. No formation energy or thermal conductivity was compared.", "properties": {"Young's modulus": {"bar": "missed, with an error in a change of 31%, against a bar of 22% and 143% for predicting no change", "least_change_taken_as_resolved": "37%"}, "dielectric constant κ": {"bar": "missed, with an error in a change of 23%, against a bar of 15% and 40% for predicting no change", "least_change_taken_as_resolved": "27%"}, "mean bond length": {"bar": "missed, with an error in a change of 2.7% among films, against a bar of 2% and 22% for predicting no change", "least_change_taken_as_resolved": "4%"}, "mean coordination number": {"bar": "missed, with an error in a change of 13% (15% among films), against a bar of 10% and 69% for predicting no change", "least_change_taken_as_resolved": "17%"}}, "failed": {"refractive index": "an error in a change of 76%, against a bar of 3.5% and 18% for predicting no change"}}, "atoms_in_the_cell": {"C": 78, "H": 42, "Si": 12}, "density_g_per_cm3": 2.151, "youngs_modulus_gpa": 162.496, "mean_coordination": 3.556, "mean_bond_length_angstrom": 1.604, "formation_energy_ev_per_atom": 0.261, "pressure_gpa": 7.27, "bulk_modulus_gpa": 131.908, "shear_modulus_gpa": 62.755, "failures": [], "structure_from_the_learned_potential": {"cubic_cell_side_angstrom": 10.053, "positions_angstrom": {"C": [[0.188, 2.005, 3.094], [9.433, 5.021, 0.699], [5.141, 9.106, 1.956], [3.119, 3.499, 4.634], [5.755, 5.062, 6.408], [2.013, 0.42, 2.844], [4.921, 9.762, 4.623], [5.344, 1.468, 6.06], [2.431, 4.379, 5.482], [6.738, 2.74, 9.682], [8.128, 5.664, 0.424], [7.256, 2.593, 1.0], [4.572, 8.948, 9.146], [7.503, 0.365, 5.371], [8.185, 4.542, 5.854], [0.647, 5.522, 0.855], [9.287, 1.33, 0.599], [4.419, 0.641, 6.895], [8.837, 3.758, 4.881], [1.428, 6.292, 7.263], [8.164, 9.926, 4.15], [5.306, 1.789, 4.498], [8.211, 8.262, 2.362], [8.231, 3.333, 3.624], [3.011, 1.3, 6.988], [0.075, 0.398, 1.247], [5.758, 3.198, 4.335], [0.34, 7.978, 1.235], [7.006, 5.441, 5.584], [8.007, 7.438, 4.652], [2.482, 4.705, 9.567], [3.255, 5.323, 6.068], [7.17, 6.991, 5.774], [7.999, 0.371, 6.643], [2.889, 1.228, 3.547], [0.238, 3.518, 4.988], [10.037, 6.97, 3.387], [1.07, 4.34, 5.796], [0.026, 9.15, 9.241], [0.642, 5.26, 6.777], [4.507, 0.245, 9.604], [5.084, 0.242, 8.276], [2.317, 8.825, 8.188], [3.88, 4.095, 9.484], [4.091, 0.942, 0.815], [2.373, 2.456, 4.093], [9.6, 0.184, 8.538], [1.77, 4.534, 0.846], [4.93, 0.55, 2.108], [9.168, 1.276, 9.272], [2.516, 7.119, 1.132], [2.825, 6.276, 6.974], [6.402, 3.456, 1.844], [6.783, 3.662, 3.281], [5.053, 5.151, 9.519], [3.867, 3.089, 8.387], [3.269, 6.215, 1.783], [3.825, 6.986, 7.738], [6.095, 0.662, 5.121], [8.968, 2.528, 2.742], [0.264, 9.223, 0.556], [4.369, 0.891, 3.633], [1.044, 9.028, 5.534], [7.596, 8.533, 3.734], [1.13, 6.859, 0.87], [9.444, 0.12, 7.037], [0.918, 2.633, 4.123], [2.871, 2.228, 8.133], [9.994, 8.812, 6.549], [4.591, 5.214, 5.472], [8.481, 2.175, 1.434], [4.185, 9.457, 5.918], [3.559, 8.137, 8.416], [0.728, 0.872, 2.435], [2.699, 4.865, 1.994], [9.208, 6.766, 4.467], [9.6, 7.783, 2.371], [4.505, 4.087, 4.403]], "H": [[0.004, 0.923, 6.596], [4.74, 6.165, 4.96], [9.354, 3.475, 8.055], [4.668, 5.967, 0.085], [5.841, 4.034, 6.744], [4.141, 8.66, 1.908], [4.628, 8.556, 6.334], [4.272, 6.442, 2.12], [1.957, 2.23, 8.716], [9.179, 8.257, 6.117], [4.003, 3.548, 0.369], [3.053, 0.65, 0.998], [8.817, 2.128, 8.728], [5.94, 2.211, 6.568], [1.397, 3.512, 0.958], [6.161, 7.389, 5.599], [6.335, 3.344, 5.236], [0.772, 9.683, 4.713], [5.697, 2.446, 9.603], [5.219, 7.119, 3.783], [5.352, 3.166, 1.778], [2.219, 9.644, 8.892], [7.256, 2.396, 8.808], [9.557, 6.151, 5.273], [7.931, 0.55, 3.328], [9.238, 9.839, 4.215], [2.343, 9.504, 2.493], [0.976, 6.551, 3.358], [2.839, 8.129, 0.938], [2.963, 1.906, 6.086], [1.849, 4.295, 8.79], [5.898, 1.043, 2.031], [8.1, 9.135, 1.721], [4.064, 2.014, 0.677], [3.465, 4.1, 2.072], [7.018, 9.552, 9.692], [2.555, 5.759, 9.346], [2.145, 4.811, 2.934], [9.421, 3.944, 0.649], [4.45, 4.602, 3.438], [4.739, 3.028, 7.759], [1.388, 8.092, 5.091]], "Si": [[5.714, 8.489, 3.568], [2.45, 9.659, 6.519], [6.896, 9.796, 8.023], [5.403, 6.101, 7.952], [9.072, 4.788, 7.443], [7.253, 6.807, 1.59], [6.619, 4.52, 0.233], [7.115, 5.495, 3.622], [7.137, 7.537, 7.644], [0.67, 7.85, 8.042], [5.904, 8.463, 0.377], [8.712, 6.516, 8.862]]}}, "structure_relaxed_by_dft": {"cubic_cell_side_angstrom": 10.053, "positions_angstrom": {"C": [[0.169, 1.97, 3.105], [9.42, 5.041, 0.699], [4.931, 9.009, 2.089], [3.093, 3.474, 4.641], [5.727, 5.049, 6.404], [2.0, 0.394, 2.874], [4.922, 9.757, 4.715], [5.377, 1.469, 6.128], [2.389, 4.356, 5.465], [6.763, 2.728, 9.633], [8.119, 5.692, 0.398], [7.264, 2.548, 0.961], [4.633, 8.813, 9.065], [7.53, 0.353, 5.393], [8.144, 4.622, 5.721], [0.626, 5.529, 0.953], [9.374, 1.387, 0.551], [4.443, 0.632, 6.982], [8.805, 3.785, 4.8], [1.387, 6.272, 7.238], [8.184, 9.914, 4.169], [5.321, 1.778, 4.539], [8.179, 8.323, 2.332], [8.21, 3.302, 3.577], [3.024, 1.289, 7.052], [0.115, 0.423, 1.214], [5.759, 3.201, 4.32], [0.335, 8.006, 1.224], [6.921, 5.48, 5.534], [7.981, 7.39, 4.593], [2.438, 4.704, 9.603], [3.214, 5.291, 6.061], [7.147, 6.996, 5.757], [8.032, 0.352, 6.658], [2.872, 1.202, 3.588], [0.195, 3.508, 4.973], [0.002, 7.087, 3.38], [1.029, 4.317, 5.787], [0.05, 9.202, 9.208], [0.605, 5.237, 6.765], [4.849, 0.139, 9.786], [5.14, 0.118, 8.322], [2.304, 8.806, 8.231], [3.854, 4.114, 9.508], [4.134, 0.893, 0.864], [2.339, 2.421, 4.114], [9.734, 0.274, 8.493], [1.761, 4.549, 0.911], [4.869, 0.488, 2.208], [9.32, 1.375, 9.221], [2.522, 7.149, 1.065], [2.785, 6.24, 6.966], [6.399, 3.433, 1.793], [6.783, 3.713, 3.223], [5.038, 5.158, 9.504], [3.844, 3.091, 8.424], [3.285, 6.272, 1.745], [3.786, 6.963, 7.703], [6.111, 0.65, 5.175], [8.936, 2.487, 2.733], [0.288, 9.265, 0.523], [4.355, 0.875, 3.702], [1.09, 8.954, 5.555], [7.581, 8.547, 3.711], [1.116, 6.88, 0.945], [9.501, 0.132, 6.996], [0.888, 2.607, 4.132], [2.851, 2.225, 8.185], [10.002, 8.789, 6.541], [4.552, 5.186, 5.481], [8.5, 2.168, 1.392], [4.204, 9.458, 6.006], [3.537, 8.11, 8.397], [0.723, 0.862, 2.451], [2.726, 4.919, 2.012], [9.255, 6.841, 4.476], [9.56, 7.836, 2.343], [4.484, 4.062, 4.404]], "H": [[0.006, 0.921, 6.462], [4.689, 6.15, 4.986], [9.216, 3.383, 7.801], [4.707, 5.983, 0.095], [5.848, 4.021, 6.735], [3.917, 8.619, 2.18], [4.622, 8.536, 6.415], [4.278, 6.53, 2.097], [1.932, 2.221, 8.772], [9.169, 8.275, 6.085], [3.995, 3.567, 0.394], [3.081, 0.602, 0.91], [8.901, 2.212, 8.702], [5.983, 2.216, 6.628], [1.404, 3.52, 1.055], [6.144, 7.433, 5.578], [6.34, 3.377, 5.214], [0.847, 9.539, 4.669], [5.71, 2.449, 9.57], [5.282, 7.045, 3.846], [5.354, 3.108, 1.736], [2.239, 9.621, 8.952], [7.28, 2.365, 8.762], [9.663, 6.276, 5.294], [7.975, 0.544, 3.341], [9.26, 9.803, 4.245], [2.32, 9.481, 2.506], [1.024, 6.733, 3.361], [2.841, 8.15, 0.809], [2.989, 1.894, 6.148], [1.795, 4.249, 8.854], [5.892, 0.884, 2.118], [8.092, 9.227, 1.723], [4.132, 1.966, 0.696], [3.511, 4.166, 2.06], [7.398, 9.781, 9.447], [2.485, 5.754, 9.349], [2.215, 4.888, 2.984], [9.432, 3.972, 0.519], [4.403, 4.571, 3.436], [4.724, 3.028, 7.803], [1.495, 7.996, 5.207]], "Si": [[5.685, 8.474, 3.644], [2.446, 9.65, 6.568], [6.943, 9.747, 8.018], [5.374, 6.115, 7.929], [8.991, 4.764, 7.346], [7.202, 6.927, 1.457], [6.613, 4.515, 0.196], [6.87, 5.606, 3.577], [7.141, 7.503, 7.606], [0.608, 7.819, 8.074], [5.714, 8.606, 0.454], [8.733, 6.458, 8.795]]}}, "run_times": ["melt and quenches on learned NEPs in LAMMPS, and an anneal on PET-MAD-S 1.6, 6 runs (130 to 132 atoms): 8,474 to 9,779 s each on 4 vCPUs (AMD EPYC).", "r²SCAN+rVV10 relaxation in VASP, 6 runs (130 to 132 atoms): 401 to 1,259 s each on 16 vCPUs (AMD EPYC, Intel Xeon).", "r²SCAN response to a field in VASP (131 atoms): 1,426 s on 16 vCPUs (AMD EPYC).", "r²SCAN+rVV10 force constants in VASP (131 atoms): 632 s on 16 vCPUs (AMD EPYC).", "r²SCAN+rVV10 elastic constants in VASP, 6 runs (130 to 132 atoms): 602 to 1,091 s each on 16 vCPUs (AMD EPYC, Intel Xeon).", "HSE06 levels in VASP, 4 runs (130 to 132 atoms): 76 to 136 s each on 16 vCPUs (AMD EPYC, Intel Xeon).", "r²SCAN optical spectrum in VASP, 4 runs (130 to 132 atoms): 364 to 419 s each on 16 vCPUs (AMD EPYC).", "r²SCAN response to a field in VASP, with no result, 3 runs: 76 to 4,719 s each on 16 vCPUs (AMD EPYC)."]}